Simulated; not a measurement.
{"formula": "CsCl", "space_group": "Pm-3m", "property": "sound speeds, the Debye temperature, and rough estimates of the thermal conductivity", "method": {"name": "Christoffel's equation for sound, starting from the crystal as relaxed in vdW-DF-cx", "program": "VASP 6.6.1", "run_in": "vdW-DF-cx", "by_quantity": ["Debye temperature, longitudinal speed of sound, transverse speed of sound: vdW-DF-cx, from the elastic constants"], "in_general": "The elastic constants, from strained cells in the ground state's own method, give the speeds and the Debye temperature. Cahill's model gives the conductivity of a glass, and Slack's formula a rough one for the crystal, with no scattering calculated and the anharmonicity guessed from Poisson's ratio. In our test on 51 measured crystals, with r²SCAN's elastic constants, Slack's was typically off by a factor of 2.6, either way. The ground state's own program gives the stresses. Our own scripts fit the elastic constants to them, and apply the published formulas."}, "structure": {"cell": {"a": 4.08}, "sites": [["Cs", "1a", 0, 0, 0], ["Cl", "1b", 0.5, 0.5, 0.5]], "relaxed_in": "vdW-DF-cx", "starting_structure": "a measured one from the Crystallography Open Database"}, "values": {"longitudinal_sound_speed_of_a_polycrystal_in_km/s": 2.88, "shear_sound_speed_of_a_polycrystal_in_km/s": 1.71, "Debye_mean_of_the_sound_speeds_in_km/s": 1.89, "highest_sound_speed_in_any_direction_in_km/s": 3.02, "lowest_sound_speed_in_any_direction_in_km/s": 1.6, "acoustic_impedance_of_a_polycrystal_in_MRayl": 11.9, "Debye_temperature_from_the_elastic_constants_in_K": 173, "least_lattice_thermal_conductivity_at_300_K_by_Cahill's_model_in_W/(m_K)": 0.33, "lattice_thermal_conductivity_at_300_K_by_Slack's_formula_in_W/(m_K)": 4.8}, "notes_on_the_results": {"notes": ["Sound, from the elastic constants by VASP's vdW-DF-cx: in a polycrystal 2.88 km/s lengthwise and 1.71 in shear, from a bulk modulus of 18.2 GPa, a shear modulus of 12.0 GPa and a density of 4.12 g/cm³. Its acoustic impedance is 11.9 MRayl.", "The three waves' speeds in km/s are 3.02, 1.60 and 1.60 along a. Over all directions they range from 1.60 to 3.02.", "Debye temperature: 173 K, from a mean speed of 1.89 km/s, which is over the single crystal's directions and weights the slowest waves most.", "Cahill's model gives 0.33 W/(m K) at 300 K for the conductivity that its lattice would have as a glass, which is roughly the least that it could have.", "Slack's formula gives 4.8 W/(m K) at 300 K, for 2 atoms in the primitive cell and a Grüneisen parameter of 1.41, which is only guessed from Poisson's ratio, 0.23. No scattering of phonons was calculated."]}, "run_times": {"this_calculation": ["The learned potential PET-OMat, finite-difference Hessian to precondition DFT's relaxation, 2 runs (2 atoms): 1 s each on 4 vCPUs (AMD EPYC).", "VASP, vdW-DF-cx relaxation in a fixed cell for the elastic constants, 2 runs (2 atoms, 256 k-points, 1 step): 18 to 19 s each on 16 vCPUs (AMD EPYC).", "Together these used 10 vCPU-minutes."]}}